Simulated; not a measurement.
{"formula": "RuBi4I2", "space_group": "I4/m", "property": "band gap's change with temperature", "method": {"name": "the non-adiabatic theory of Allen, Heine and Cardona, with r²SCAN's electrons and harmonic phonons from displaced atoms in a supercell", "program": "VASP 6.6.1, with our DFT code for the Born charges and the electronic permittivity; UPET 0.3.1 for the learned potentials; phonopy 4.13.0 to test the phonons; and our own scripts for the force constants, the longest polar waves and Fröhlich's estimate", "known_error": "In our tests on tetrahedral group IV, III–V and II–VI semiconductors, 12 slopes near 300 K were typically 12% off measurement, mostly too gentle, and 15 zero-point shifts 40% off (most against the values in Miglio et al., arXiv:2011.12765), mostly too large in size, but other crystals may err far more: in LiH the method missed nearly all of the gap's measured fall from 0 to 300 K."}, "notes": ["Each shift, and each change of the cell, is from the static crystal, whose atoms are at rest. A band edge's shift is positive upward in energy. The edges' wave vectors are the ground state's, and a real or warm crystal may order its valleys otherwise. Excitons, spin–orbit coupling and the phonons' anharmonicity are left out.", "Any expansion would have been doubtful here, as the learned potential that gives it has no dispersion, which layers, chains and molecules need.", "The phonons were calculated in one supercell, of 42 atoms and with one wave vector for its electrons, and interpolated to a mesh of 12×12×12, with a correction for longer polar waves.", "A broadening of the levels by 20 meV leaves the polar phonons' part of the slope unsure by about 20%, and usually too steep.", "With I and Bi, spin–orbit coupling can change an edge and its shift.", "The vibrations are calculated without rVV10, in the cell that was relaxed with it.", "Fröhlich's binding, αħω, is what the field of the polar phonons alone would give a carrier at its band edge, and is only for comparison. Its mass is the square of the mean of √m over directions and over the edge's bands, a polar phonon's energy from the edge.", "A band edge's k is in the reciprocal vectors of the cell that is given."], "caution": "Some of these results are doubtful; see the notes after them.", "structure": {"cell": {"a": 11.89, "c": 6.785}, "sites": [["Ru", "4e", 0, 0, 0.2098], ["Bi", "8h", 0.0923, 0.177, 0], ["Bi", "8h", 0.3334, 0.4349, 0], ["I", "8h", 0.1066, 0.6446, 0]], "relaxed_in": "r²SCAN+rVV10", "starting_structure": "a calculated one from the Materials Project"}, "values": {"slope_at_300_K_meV_per_K": null, "zero_point_shift_meV": null, "shift_at_300_K_meV": null, "change_from_0_to_300_K_meV": null, "band_gap_at_300_K_in_r²SCAN+rVV10_eV": null, "by_vibrations_at_a_fixed_lattice": {"slope_at_300_K_meV_per_K": -0.72, "zero_point_shift_meV": -92, "shift_at_300_K_meV": -268}, "valence_edge_at_a_fixed_lattice": {"at": "the zone-boundary point k = (1, 0, 0)", "slope_at_300_K_meV_per_K": 0.57, "zero_point_shift_meV": 70, "shift_at_300_K_meV": 210}, "conduction_edge_at_a_fixed_lattice": {"at": "a point near k = (0.17, 0.17, 0)", "slope_at_300_K_meV_per_K": -0.15, "zero_point_shift_meV": -21, "shift_at_300_K_meV": -57}, "frohlich_coupling": {"hole": 3.0, "electron": 1.1}, "frohlich_binding_meV": {"hole": 39, "electron": 15}, "frohlich_mass_m_e": {"hole": 6.9, "electron": 0.93}, "mean_electronic_permittivity": 11.4, "mean_static_permittivity": 19.2, "mean_polar_phonon_meV": 13, "mean_phonon_meV": 11, "rms_displacement_along_one_axis_pm": {"Ru": {"0 K": 3.5, "300 K": 11.6}, "I": {"0 K": 5.3, "300 K": 18.8}, "Bi": {"0 K": 3.8, "300 K": 14.2}}}, "ground_state": {"method": "r²SCAN+rVV10", "program": "our DFT code", "energy_above_hull_meV_per_atom": 0, "band_gap_eV": 0.65, "band_gap_with_spin_orbit_eV": 0.6, "magnetic_order": "none"}, "notes_on_the_results": {"notes": ["The crystal distorts, or has imaginary modes at rest or under a slight strain, in the learned potential PET-OMAD, which relaxes the structure in place of DFT.", "The thermal expansion is left out, since in the learned potential PET-MAD, which relaxes the structure in place of DFT, some modes change so steeply with strain that the approximation fails by 300 K, as it does near a soft mode or in a very anharmonic crystal.", "Taken at face value it gives a mean linear coefficient of 29.3 × 10⁻⁶/K.", "Without the expansion there are no totals, and the values at a fixed lattice aren't those of a real crystal.", "Halving that mesh moves the shifts at 0 and 300 K by 9 and 34 meV, and the slope by 0.16 meV/K, so they are rough.", "A few long sound waves come out imaginary or next to zero from the interpolation, and the imaginary ones are left out.", "I moves so far that anharmonicity, which is left out, probably matters at 300 K.", "In VASP's runs for the vibrations, the gap between the wave vectors of the ground state's edges is 0.64 eV before any shift.", "The modes that slide, turn and bend the chains are therefore rough, and so is the slope, which they feed.", "The remaining notes are on the crystal's structure and ground state.", "Spin–orbit coupling narrows the gap in r²SCAN+rVV10 little, if at all. In our tests on such compounds of Pb, Bi or Po, that gap was typically 20 to 30% narrower than HSE06's, which may itself be too wide."]}, "run_times": {"this_property": ["Our DFT code, r²SCAN single point (14 atoms, 96 k-points): 30 s on 4 vCPUs (Intel Xeon).", "Our DFT code, r²SCAN DFPT permittivity and Born charges with their ground state (14 atoms, 96 k-points, further k-points of its own for the field's response): 69 s on 16 vCPUs (AMD EPYC).", "The learned potential PET-OMAD, relaxation (14 atoms): 14 s on 4 vCPUs (AMD EPYC).", "The learned potential PET-MAD, relaxation, and quasi-harmonic phonons in supercells (14-atom unit cell): 1.8 min on 4 vCPUs (AMD EPYC).", "Our DFT code, r²SCAN+rVV10 single point with band energies (14 atoms, 45 k-points, bands at 1 k-point): 20 s on 4 vCPUs (Intel Xeon)."]}}